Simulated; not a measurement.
{"formula": "Ba3SnSb2O9", "space_group": "P-3m1", "property": "Mössbauer parameters", "of": {"nucleus": "121Sb"}, "method": {"name": "r²SCAN", "program": "dft", "known_error": "In our tests its isomer shifts missed 16 measured ones by 0.5 mm/s on average, and its quadrupole couplings missed 83 measured ones of various elements, three of them Sb's, by 10% in the median."}, "notes": ["The parameters are for atoms at rest. Velocities are for the γ ray of 37.13 keV. The coupling is eQVzz, for the ground level's tabulated quadrupole moment Q of −543 mb (Stone, IAEA, INDC(NDS)-0833, 2021).", "The isomer shift is against InSb, from the density at the nucleus by a straight line that is fitted to the measured shifts of 16 sites. In our tests that line put InSb itself at +0.47 mm/s, and not at zero. How well it ranks similar crystals hasn't been tested.", "Spin–orbit coupling is left out, which can move the gradients at and beside Sn and Sb. In our tests it moved some heavy elements' by next to nothing, and Bi's in Bi₂Se₃ by over half."], "caution": "Some of these results are doubtful; see the notes after them.", "structure": {"cell": {"a": 5.944, "c": 7.283}, "sites": [["Ba", "1a", 0, 0, 0], ["Ba", "2d", "1/3", "2/3", 0.3334], ["Sn", "1b", 0, 0, 0.5], ["Sb", "2d", "1/3", "2/3", 0.8305], ["O", "3e", 0.5, 0, 0], ["O", "6i", 0.1669, 0.8331, 0.6649]], "relaxed_in": "r²SCAN", "starting_structure": "a calculated one from the Alexandria database"}, "values": {"sites": {"Sb": {"isomer_shift_mm_per_s": -1.92, "quadrupole_coupling_mm_per_s": 0.18}}}, "ground_state": {"method": "r²SCAN", "program": "dft", "energy_above_hull_meV_per_atom": 72, "magnetic_order": "none"}, "notes_on_the_results": {"notes": ["At Sb, a coarser mesh of k-points changes the quadrupole coupling by 0.06 mm/s.", "So its gradient, in 10²¹ V/m², isn't given as a value: Vzz = −0.41 along c and η = 0.", "By Löwdin's projections, Sb's valence shell holds 1.35 s and 1.74 p electrons, of which the p orbital along the axis of Vzz holds 0.58 electrons, and the two across it 0.58 each on average. These counts move charge from anions to cations, so they compare only between sites with like neighbours, and to about 0.03 electron. In our tests an imbalance of under 0.2 electron followed the gradient poorly. In a few test crystals an s electron was worth about −19 mm/s of shift, and a p electron +1.", "The remaining notes are on the crystal's structure and ground state.", "By the formula's charges, its Sb has a partly filled s shell, so in the real crystal those ions may split into two valences and open a gap. In our tests BaBiO₃, SrBiO₃ and BiO₂ were metals with one Bi site, but had gaps in lower forms with two."]}, "run_times": {"this_property": ["r²SCAN single point with electric field gradients, 2 runs (15 atoms): 6 s (972 k-points) and 8 s (525 k-points) on 16 vCPUs (AMD EPYC).", "r²SCAN single point (15 atoms, 525 k-points): 9 s on 16 vCPUs (AMD EPYC).", "Together these used 6.1 vCPU-minutes."]}}